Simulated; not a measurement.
{"material": "ErSi on AlGaSb₂(110)", "family": "semiconductors under one contact", "design": {"semiconductor": "AlGaSb2", "face": "(110)", "contact": "ErSi"}, "name": "ErSi on AlGaSb₂(110)", "semiconductor": "AlGaSb2", "semiconductor_face": "(110)", "contact": "ErSi", "contact_structure": "CrB type", "contact_space_group": "Cmcm", "spin": "none, so any magnetic order is left out", "terminating_element": null, "segregated_element": null, "method": "Periodic cells of alternating semiconductor and contact, each with two interfaces and its own orientation of the contact, which takes the strain. The learned potential PET-MAD chose each cell's endings and arrangement. Our DFT code then relaxed all but the semiconductor's middle in r²SCAN (PAW, 480 eV). A barrier joins r²SCAN's Fermi level to the bulk's HSE06 band edges through the electrostatic potential in that middle, with spin–orbit coupling in the valence edge. It and the interface energy are means of the cell's two interfaces. The interface energy is against the bulk semiconductor and the strained contact, whose strain energy is the learned potential's, at the chemical potentials given, which are in the middle of any range that is left free, and against the pure element for any added atoms. That with no reservoir has each cell at the potentials that favour it least, of those that the two crystals allow with the difference between the two mixed elements held as given. A relaxation has settled once its forces are under 0.12 eV/Å and the next step promises under 0.03 eV, or once they are under 0.35 eV/Å and two steps have gained under 0.03 eV.", "check_against_measurements": {"summary": "The calculated electron barriers were compared with 84 published values, for cleanly laid metals and a few silicides on 16 semiconductors, and their difference between two semiconductors under one contact was 0.42 eV off (root mean square), or 0.38 eV without two partly finished cases. Diamond, SiC, GaN and ZnO were then set aside, as their barriers had been 0.6 to 1.2 eV off in separate checks of changing the contact, and on the other eleven it was 0.30 eV off, against 0.58 eV for predicting none, with barriers that were 0.16 eV too low on average, and nearly 0.4 eV on ZnS, ZnTe and CdTe. The difference between two contacts on one III–V crystal was worse than predicting none, and so was that between two nitrides or other such compounds on Si or Ge. On Ge, counting a later comparison, six of the seven contacts that were calculated under 0.35 eV measure 0.49 to 0.60. The ordered alloys, InAs, GaSb, AlSb, AlP, BP, BAs, BeTe, CdSe, the polar faces of CdS, compound contacts on any of these but Si and Ge, hole barriers, interface energies and the effect of changing the face are unchecked.", "properties": {"electron barrier": {"bar": "missed, with an error in a change of 0.42 eV, against a bar of 0.40 and 1.50 for predicting no change, once two partly finished cases are counted", "least_change_taken_as_resolved": "0.45 eV"}}, "failed": {"a barrier's change between two contacts on one III–V crystal": "an error in a change of 0.22 eV, against a bar of 0.40 and 0.17 for predicting no change", "a barrier's change between two nitrides or other such compounds on Si or Ge": "an error in a change of 0.36 eV, against a bar of 0.40 and 0.26 for predicting no change"}}, "known_limit": "Where our DFT code holds a lanthanide's 4f shell in the core, it uses pslibrary's PAW files with an added f projector. That projector was set by agreement with VASP, so a repeat in VASP isn't wholly independent.", "notes": ["the 4f electrons of Er are held in the core, as for a trivalent atom", "every interface is clean and at 0 K; the search lets the outer 3 to 4 Å of each crystal mix, which for a reactive metal can take up most or all of the contact, as that may be only 11 Å thick", "the search is short and can miss the lowest arrangement, and the barriers have no image lowering or band bending", "the k-mesh is shifted to leave out the zone's centre, so states at a band's very edge aren't sampled; a negative barrier means that the Fermi level lies in the band, and its size is rough", "VASP supplied the band edges' small steps from the k-mesh to the true extrema, and the spin–orbit shift", "the learned potential was given Y in place of Er", "the two mixed elements' chemical potentials differ as the energies of formation of AlSb and GaSb do, or as nearly as the contact allows", "AlGaSb₂ is an ordered crystal, which stands for the alloy with equal parts", "a parent compound's calculated gap is 0.2 to 0.4 eV too narrow, so this crystal's is probably narrower than the real alloy's"], "caution": "Some of these results are doubtful; see the notes after them.", "electron_barrier_eV": 0.21, "hole_barrier_eV": 0.64, "hse06_band_gap_eV": 0.85, "interface_energy_J_per_m2": 0.29, "interface_energy_with_no_reservoir_J_per_m2": 1.03, "values_are": "means over the cells", "cells_without_a_result": 0, "barrier_standard_error_eV": 0.09, "barrier_standard_error_is": "from the difference between a cell's two interfaces", "chemical_potentials_against_the_elements_eV": {"Al": -0.3, "Ga": -0.23, "Sb": -0.23, "Er": -0.9, "Si": -0.9}, "cells": [{"contact_face": "(021)", "contact_strains_percent": [3.3, -4.4], "area_angstrom2": 107.2, "formula": "Al24Er42Ga29Sb53Si32", "electron_barrier_eV": 0.26, "hole_barrier_eV": 0.59, "interface_energy_J_per_m2": 0.32, "k_mesh": [4, 2, 1], "largest_force_eV_per_angstrom": 0.1, "relaxation_settled": true, "thickest_mixed_layer_angstrom": 1.7, "contact_atoms": 74, "contact_atoms_over_3.6_angstrom_from_the_semiconductors": 52, "structure_from_the_learned_potential": {"lattice_angstrom": [[8.716, 0.0, 0.0], [0.0, 12.304, 0.0], [2.147, -0.487, 43.777]], "species": ["Er", "Er", "Er", "Er", "Er", "Er", "Er", "Er", "Si", "Si", "Si", "Si", "Si", "Si", "Si", "Si", "Er", "Er", "Er", "Er", "Er", "Er", "Er", "Er", "Sb", "Ga", "Sb", "Sb", "Ga", "Ga", "Sb", "Sb", "Er", "Ga", "Sb", "Al", "Al", "Sb", "Sb", "Sb", "Al", "Al", "Sb", "Sb", "Ga", "Ga", "Sb", "Ga", "Ga", "Sb", "Sb", "Al", "Sb", "Al", "Sb", "Al", "Sb", "Al", "Ga", "Sb", "Ga", "Sb", "Ga", "Sb", "Ga", "Sb", "Sb", "Al", "Sb", "Al", "Sb", "Al", "Sb", "Al", "Ga", "Sb", "Ga", "Sb", "Ga", "Sb", "Ga", "Sb", "Sb", "Al", "Sb", "Al", "Sb", "Al", "Sb", "Al", "Ga", "Sb", "Ga", "Sb", "Ga", "Sb", "Ga", "Sb", "Al", "Al", "Sb", "Sb", "Sb", "Al", "Sb", "Al", "Sb", "Sb", "Ga", "Ga", "Ga", "Ga", "Sb", "Sb", "Al", "Al", "Sb", "Sb", "Sb", "Sb", "Al", "Al", "Er", "Sb", "Sb", "Ga", "Ga", "Ga", "Ga", "Ga", "Sb", "Sb", "Er", "Er", "Er", "Er", "Er", "Er", "Er", "Er", "Si", "Si", "Si", "Si", "Si", "Si", "Si", "Si", "Er", "Er", "Er", "Er", "Er", "Er", "Er", "Er", "Si", "Si", "Si", "Si", "Si", "Si", "Si", "Si", "Er", "Er", "Er", "Er", "Er", "Er", "Er", "Er", "Si", "Si", "Si", "Si", "Si", "Si", "Si", "Si"], "cartesian_positions_angstrom": [[6.552, 4.538, -17.841], [2.248, 4.538, -17.839], [4.401, 10.719, -17.705], [0.028, 10.72, -17.704], [2.214, 1.141, -17.672], [0.034, 7.369, -17.634], [6.577, 1.135, -17.654], [4.395, 7.357, -17.631], [4.389, 2.699, -16.564], [0.047, 2.696, -16.512], [2.209, 8.911, -16.43], [6.572, 8.909, -16.402], [0.052, 5.066, -15.979], [4.393, 5.055, -15.883], [2.202, 11.232, -15.716], [6.576, 11.199, -15.548], [6.482, 3.277, -14.718], [6.583, 6.554, -14.692], [2.218, 6.572, -14.656], [2.318, 3.248, -14.668], [4.379, 0.514, -14.506], [0.027, 0.568, -14.474], [4.348, 9.392, -14.43], [0.069, 9.388, -14.413], [0.044, 4.644, -13.346], [4.27, 6.023, -12.521], [6.436, 1.678, -12.254], [2.198, 1.416, -12.194], [0.911, 11.233, -12.139], [3.51, 11.281, -12.128], [2.292, 8.313, -12.104], [6.413, 8.051, -12.046], [6.565, 11.095, -12.006], [0.07, 6.793, -11.815], [4.342, 4.721, -10.042], [6.515, 3.159, -10.018], [2.211, 3.074, -10.016], [0.029, 4.714, -9.925], [8.708, 10.746, -9.618], [4.394, 10.809, -9.602], [2.221, 9.255, -9.602], [6.518, 9.152, -9.549], [6.55, 1.676, -7.729], [2.173, 1.642, -7.712], [4.324, 6.035, -7.696], [0.03, 6.077, -7.634], [2.191, 7.598, -7.567], [8.705, 0.118, -7.556], [4.374, 0.152, -7.531], [6.527, 7.533, -7.526], [8.716, 10.772, -5.448], [6.537, 9.228, -5.448], [8.716, 4.62, -5.448], [6.537, 3.076, -5.448], [4.358, 10.772, -5.448], [2.179, 9.228, -5.448], [4.358, 4.62, -5.448], [2.179, 3.076, -5.448], [8.716, 0.0, -3.269], [6.537, 7.684, -3.269], [8.716, 6.152, -3.269], [6.537, 1.532, -3.269], [4.358, 0.0, -3.269], [2.179, 7.684, -3.269], [4.358, 6.152, -3.269], [2.179, 1.532, -3.269], [8.716, 10.772, -1.09], [6.537, 9.228, -1.09], [8.716, 4.62, -1.09], [6.537, 3.076, -1.09], [4.358, 10.772, -1.09], [2.179, 9.228, -1.09], [4.358, 4.62, -1.09], [2.179, 3.076, -1.09], [8.716, 0.0, 1.09], [6.537, 7.684, 1.09], [8.716, 6.152, 1.09], [6.537, 1.532, 1.09], [4.358, 0.0, 1.09], [2.179, 7.684, 1.09], [4.358, 6.152, 1.09], [2.179, 1.532, 1.09], [8.716, 10.772, 3.269], [6.537, 9.228, 3.269], [8.716, 4.62, 3.269], [6.537, 3.076, 3.269], [4.358, 10.772, 3.269], [2.179, 9.228, 3.269], [4.358, 4.62, 3.269], [2.179, 3.076, 3.269], [8.716, 0.0, 5.448], [6.537, 7.684, 5.448], [8.716, 6.152, 5.448], [6.537, 1.532, 5.448], [4.358, 0.0, 5.448], [2.179, 7.684, 5.448], [4.358, 6.152, 5.448], [2.179, 1.532, 5.448], [6.535, 3.115, 7.58], [2.177, 3.122, 7.583], [0.006, 10.701, 7.61], [4.352, 10.699, 7.608], [8.709, 4.666, 7.652], [2.177, 9.182, 7.648], [4.362, 4.666, 7.654], [6.536, 9.195, 7.653], [6.538, 1.394, 9.586], [2.183, 1.408, 9.605], [-0.001, 12.216, 9.78], [4.362, 12.212, 9.778], [0.028, 6.266, 9.798], [4.315, 6.264, 9.801], [2.173, 7.821, 9.966], [6.53, 7.788, 10.016], [6.531, 2.932, 11.671], [2.18, 2.921, 11.711], [0.025, 4.459, 11.782], [4.328, 4.469, 11.798], [0.016, 10.98, 12.127], [4.335, 10.981, 12.129], [2.175, 9.421, 12.176], [6.533, 9.49, 12.227], [6.547, 6.24, 13.075], [6.517, 1.861, 14.055], [2.141, 1.925, 14.101], [4.332, 0.16, 14.43], [8.708, 0.15, 14.431], [-0.0, 4.747, 14.514], [4.405, 4.764, 14.525], [2.195, 6.032, 14.638], [2.184, 8.676, 14.772], [6.539, 8.648, 14.843], [6.55, 3.923, 16.457], [8.701, 6.834, 16.498], [4.39, 6.837, 16.501], [2.191, 3.895, 16.538], [0.009, 10.123, 16.551], [4.355, 10.124, 16.552], [6.539, 0.554, 16.691], [2.184, 0.543, 16.704], [8.711, 2.153, 17.835], [4.37, 2.154, 17.835], [2.182, 8.288, 17.919], [6.542, 8.29, 17.93], [0.001, 4.487, 18.483], [4.375, 4.488, 18.484], [6.543, 10.612, 18.537], [2.184, 10.603, 18.54], [2.187, 6.038, 19.684], [6.546, 6.041, 19.683], [4.363, 12.199, 19.716], [0.007, 12.199, 19.716], [6.543, 2.676, 19.802], [2.184, 2.675, 19.81], [4.358, 8.815, 19.818], [0.009, 8.815, 19.819], [0.004, 4.262, 20.981], [4.363, 4.262, 20.981], [2.182, 10.399, 21.01], [6.542, 10.396, 21.006], [0.007, 6.574, 21.688], [4.364, 6.573, 21.686], [2.185, 0.408, 21.678], [6.544, 0.406, 21.673], [0.01, 1.974, 22.84], [4.362, 1.975, 22.837], [2.184, 8.145, 22.886], [6.544, 8.146, 22.885], [0.005, 10.9, 22.974], [4.361, 10.899, 22.969], [2.183, 4.762, 22.963], [6.543, 4.762, 22.949], [0.002, 6.345, 24.145], [4.364, 6.346, 24.142], [2.182, 0.15, 24.144], [6.543, 0.144, 24.136], [0.004, 8.669, 24.867], [4.363, 8.667, 24.857], [2.187, 2.473, 24.796], [6.546, 2.459, 24.758]]}, "structure_relaxed_in_r2scan": {"lattice_angstrom": [[8.716, 0.0, 0.0], [0.0, 12.304, 0.0], [2.145, -0.428, 43.629]], "species": ["Er", "Er", "Er", "Er", "Er", "Er", "Er", "Er", "Si", "Si", "Si", "Si", "Si", "Si", "Si", "Si", "Er", "Er", "Er", "Er", "Er", "Er", "Er", "Er", "Sb", "Ga", "Sb", "Sb", "Ga", "Ga", "Sb", "Sb", "Er", "Ga", "Sb", "Al", "Al", "Sb", "Sb", "Sb", "Al", "Al", "Sb", "Sb", "Ga", "Ga", "Sb", "Ga", "Ga", "Sb", "Sb", "Al", "Sb", "Al", "Sb", "Al", "Sb", "Al", "Ga", "Sb", "Ga", "Sb", "Ga", "Sb", "Ga", "Sb", "Sb", "Al", "Sb", "Al", "Sb", "Al", "Sb", "Al", "Ga", "Sb", "Ga", "Sb", "Ga", "Sb", "Ga", "Sb", "Sb", "Al", "Sb", "Al", "Sb", "Al", "Sb", "Al", "Ga", "Sb", "Ga", "Sb", "Ga", "Sb", "Ga", "Sb", "Al", "Al", "Sb", "Sb", "Sb", "Al", "Sb", "Al", "Sb", "Sb", "Ga", "Ga", "Ga", "Ga", "Sb", "Sb", "Al", "Al", "Sb", "Sb", "Sb", "Sb", "Al", "Al", "Er", "Sb", "Sb", "Ga", "Ga", "Ga", "Ga", "Ga", "Sb", "Sb", "Er", "Er", "Er", "Er", "Er", "Er", "Er", "Er", "Si", "Si", "Si", "Si", "Si", "Si", "Si", "Si", "Er", "Er", "Er", "Er", "Er", "Er", "Er", "Er", "Si", "Si", "Si", "Si", "Si", "Si", "Si", "Si", "Er", "Er", "Er", "Er", "Er", "Er", "Er", "Er", "Si", "Si", "Si", "Si", "Si", "Si", "Si", "Si"], "cartesian_positions_angstrom": [[6.54, 4.506, -17.799], [2.258, 4.504, -17.795], [4.394, 10.695, -17.635], [0.036, 10.69, -17.644], [2.209, 1.138, -17.606], [0.041, 7.376, -17.569], [6.582, 1.125, -17.592], [4.392, 7.37, -17.554], [4.395, 2.694, -16.515], [0.04, 2.693, -16.471], [2.21, 8.917, -16.372], [6.578, 8.895, -16.332], [0.045, 5.08, -15.958], [4.392, 5.062, -15.852], [2.201, 11.242, -15.649], [6.583, 11.199, -15.507], [6.484, 3.281, -14.724], [6.577, 6.536, -14.679], [2.208, 6.559, -14.647], [2.323, 3.252, -14.688], [4.398, 0.516, -14.522], [0.024, 0.594, -14.477], [4.334, 9.386, -14.427], [0.083, 9.396, -14.421], [0.047, 4.562, -13.329], [4.259, 6.063, -12.512], [6.437, 1.652, -12.284], [2.24, 1.439, -12.235], [0.931, 11.234, -12.175], [3.523, 11.305, -12.158], [2.262, 8.293, -12.117], [6.439, 8.067, -12.048], [6.566, 11.091, -12.097], [0.087, 6.731, -11.849], [4.348, 4.725, -10.044], [6.517, 3.134, -10.046], [2.214, 3.076, -10.038], [0.023, 4.703, -9.919], [8.689, 10.777, -9.647], [4.402, 10.804, -9.639], [2.202, 9.273, -9.639], [6.532, 9.16, -9.574], [6.546, 1.668, -7.722], [2.18, 1.629, -7.716], [4.33, 6.032, -7.705], [0.03, 6.084, -7.639], [2.194, 7.611, -7.584], [8.703, 0.116, -7.568], [4.382, 0.132, -7.554], [6.525, 7.543, -7.534], [8.716, 10.772, -5.448], [6.537, 9.228, -5.448], [8.716, 4.62, -5.448], [6.537, 3.076, -5.448], [4.358, 10.772, -5.448], [2.179, 9.228, -5.448], [4.358, 4.62, -5.448], [2.179, 3.076, -5.448], [8.716, 0.0, -3.269], [6.537, 7.684, -3.269], [8.716, 6.152, -3.269], [6.537, 1.532, -3.269], [4.358, 0.0, -3.269], [2.179, 7.684, -3.269], [4.358, 6.152, -3.269], [2.179, 1.532, -3.269], [8.716, 10.772, -1.09], [6.537, 9.228, -1.09], [8.716, 4.62, -1.09], [6.537, 3.076, -1.09], [4.358, 10.772, -1.09], [2.179, 9.228, -1.09], [4.358, 4.62, -1.09], [2.179, 3.076, -1.09], [8.716, 0.0, 1.09], [6.537, 7.684, 1.09], [8.716, 6.152, 1.09], [6.537, 1.532, 1.09], [4.358, 0.0, 1.09], [2.179, 7.684, 1.09], [4.358, 6.152, 1.09], [2.179, 1.532, 1.09], [8.716, 10.772, 3.269], [6.537, 9.228, 3.269], [8.716, 4.62, 3.269], [6.537, 3.076, 3.269], [4.358, 10.772, 3.269], [2.179, 9.228, 3.269], [4.358, 4.62, 3.269], [2.179, 3.076, 3.269], [8.716, 0.0, 5.448], [6.537, 7.684, 5.448], [8.716, 6.152, 5.448], [6.537, 1.532, 5.448], [4.358, 0.0, 5.448], [2.179, 7.684, 5.448], [4.358, 6.152, 5.448], [2.179, 1.532, 5.448], [6.537, 3.112, 7.596], [2.179, 3.114, 7.606], [0.007, 10.719, 7.611], [4.351, 10.72, 7.611], [8.713, 4.672, 7.646], [2.179, 9.185, 7.664], [4.361, 4.672, 7.646], [6.537, 9.2, 7.668], [6.538, 1.39, 9.606], [2.179, 1.434, 9.66], [0.007, 12.216, 9.8], [4.352, 12.217, 9.8], [0.02, 6.253, 9.817], [4.336, 6.254, 9.816], [2.178, 7.804, 9.981], [6.536, 7.778, 10.011], [6.539, 2.92, 11.698], [2.182, 2.961, 11.781], [-0.002, 4.474, 11.801], [4.365, 4.474, 11.797], [0.011, 10.95, 12.132], [4.347, 10.951, 12.131], [2.179, 9.393, 12.211], [6.536, 9.431, 12.255], [6.538, 6.216, 13.208], [6.538, 1.816, 14.079], [2.185, 1.855, 14.124], [4.346, 0.119, 14.451], [8.73, 0.12, 14.45], [-0.016, 4.872, 14.531], [4.374, 4.867, 14.53], [2.182, 6.049, 14.725], [2.179, 8.699, 14.85], [6.539, 8.611, 14.943], [6.54, 3.908, 16.467], [8.72, 6.808, 16.56], [4.357, 6.807, 16.56], [2.18, 3.857, 16.551], [0.002, 10.119, 16.583], [4.362, 10.118, 16.584], [6.541, 0.554, 16.726], [2.182, 0.541, 16.741], [8.709, 2.125, 17.816], [4.372, 2.124, 17.816], [2.184, 8.28, 17.961], [6.54, 8.26, 17.935], [-0.007, 4.468, 18.47], [4.372, 4.466, 18.469], [6.54, 10.623, 18.51], [2.182, 10.612, 18.524], [2.183, 6.008, 19.645], [6.54, 6.012, 19.656], [4.36, 12.198, 19.719], [0.004, 12.195, 19.722], [6.54, 2.682, 19.777], [2.181, 2.685, 19.79], [4.354, 8.817, 19.806], [0.009, 8.815, 19.8], [0.0, 4.244, 20.995], [4.363, 4.247, 20.991], [2.181, 10.397, 21.01], [6.54, 10.386, 21.002], [0.004, 6.582, 21.638], [4.36, 6.582, 21.632], [2.182, 0.428, 21.628], [6.54, 0.412, 21.629], [0.005, 1.974, 22.801], [4.361, 1.976, 22.802], [2.182, 8.156, 22.861], [6.541, 8.148, 22.849], [0.004, 10.931, 22.918], [4.36, 10.928, 22.908], [2.182, 4.797, 22.91], [6.541, 4.79, 22.892], [0.005, 6.376, 24.119], [4.36, 6.371, 24.118], [2.181, 0.179, 24.093], [6.542, 0.165, 24.089], [0.002, 8.733, 24.767], [4.36, 8.717, 24.75], [2.181, 2.518, 24.713], [6.544, 2.496, 24.652]]}}, {"contact_face": "(010)", "contact_strains_percent": [2.8, -6.9], "area_angstrom2": 107.2, "formula": "Al24Er40Ga26Sb51Si28", "electron_barrier_eV": 0.16, "hole_barrier_eV": 0.69, "interface_energy_J_per_m2": 0.14, "rough_electron_barriers_at_the_semiconductors_upper_and_lower_faces_from_the_field_in_its_middle_eV": [0.43, -0.11], "depth_of_the_deepest_atom_whose_bonding_differs_from_the_bulks_angstrom": 4.6, "k_mesh": [4, 2, 1], "largest_force_eV_per_angstrom": 0.07, "relaxation_settled": true, "thickest_mixed_layer_angstrom": 3.1, "contact_atoms": 68, "contact_atoms_over_3.6_angstrom_from_the_semiconductors": 37, "structure_from_the_learned_potential": {"lattice_angstrom": [[8.716, 0.0, 0.0], [0.0, 12.304, 0.0], [-2.401, 5.711, 40.965]], "species": ["Si", "Si", "Si", "Si", "Si", "Si", "Si", "Er", "Er", "Er", "Er", "Er", "Er", "Er", "Al", "Ga", "Er", "Er", "Er", "Er", "Sb", "Ga", "Sb", "Ga", "Sb", "Al", "Er", "Al", "Sb", "Er", "Er", "Sb", "Sb", "Al", "Sb", "Sb", "Sb", "Sb", "Ga", "Sb", "Ga", "Ga", "Ga", "Sb", "Al", "Sb", "Al", "Sb", "Al", "Sb", "Al", "Ga", "Sb", "Ga", "Sb", "Ga", "Sb", "Ga", "Sb", "Sb", "Al", "Sb", "Al", "Sb", "Al", "Sb", "Al", "Ga", "Sb", "Ga", "Sb", "Ga", "Sb", "Ga", "Sb", "Sb", "Al", "Sb", "Al", "Sb", "Al", "Sb", "Al", "Ga", "Sb", "Ga", "Sb", "Ga", "Sb", "Ga", "Sb", "Al", "Sb", "Sb", "Sb", "Al", "Al", "Sb", "Al", "Sb", "Ga", "Ga", "Ga", "Sb", "Ga", "Sb", "Sb", "Sb", "Al", "Al", "Sb", "Sb", "Sb", "Al", "Er", "Er", "Sb", "Al", "Sb", "Sb", "Er", "Sb", "Er", "Ga", "Er", "Ga", "Ga", "Er", "Er", "Er", "Er", "Er", "Er", "Er", "Si", "Si", "Si", "Si", "Si", "Si", "Si", "Si", "Si", "Si", "Si", "Si", "Si", "Si", "Er", "Er", "Er", "Er", "Er", "Er", "Er", "Er", "Er", "Er", "Er", "Er", "Er", "Er", "Si", "Si", "Si", "Si", "Si", "Si", "Si"], "cartesian_positions_angstrom": [[5.449, 8.102, -16.148], [7.957, 1.126, -16.128], [1.713, 6.39, -16.039], [0.515, 9.903, -15.942], [3.027, 2.883, -15.862], [6.734, 4.654, -15.924], [4.225, 11.639, -15.865], [1.7, 0.246, -15.283], [4.21, 5.51, -15.233], [6.691, 10.663, -15.229], [7.934, 7.298, -15.19], [0.483, 3.72, -15.16], [3.007, 8.958, -15.14], [5.571, 1.977, -15.092], [1.433, 6.074, -13.364], [7.362, 0.172, -13.114], [0.568, 10.226, -12.829], [4.15, 11.573, -12.758], [3.094, 3.316, -12.66], [6.754, 5.078, -12.586], [6.672, 8.363, -12.548], [3.953, 6.236, -12.42], [1.509, 0.851, -12.397], [2.586, 8.314, -12.206], [5.868, 2.052, -11.942], [6.789, 10.683, -11.153], [8.677, 7.691, -10.216], [2.329, 9.692, -10.113], [0.079, 4.592, -10.11], [8.533, 1.463, -10.084], [4.784, 7.907, -10.089], [4.023, 4.787, -9.96], [4.542, 11.026, -9.72], [6.316, 3.565, -9.626], [8.738, 10.698, -9.328], [2.193, 1.834, -7.852], [2.222, 7.795, -7.774], [6.641, 7.67, -7.69], [0.062, 5.997, -7.678], [6.478, 1.62, -7.652], [4.357, 6.142, -7.583], [4.226, 0.146, -7.511], [0.152, 0.232, -7.312], [8.716, 10.772, -5.448], [6.537, 9.228, -5.448], [8.716, 4.62, -5.448], [6.537, 3.076, -5.448], [4.358, 10.772, -5.448], [2.179, 9.228, -5.448], [4.358, 4.62, -5.448], [2.179, 3.076, -5.448], [8.716, 0.0, -3.269], [6.537, 7.684, -3.269], [8.716, 6.152, -3.269], [6.537, 1.532, -3.269], [4.358, 0.0, -3.269], [2.179, 7.684, -3.269], [4.358, 6.152, -3.269], [2.179, 1.532, -3.269], [8.716, 10.772, -1.09], [6.537, 9.228, -1.09], [8.716, 4.62, -1.09], [6.537, 3.076, -1.09], [4.358, 10.772, -1.09], [2.179, 9.228, -1.09], [4.358, 4.62, -1.09], [2.179, 3.076, -1.09], [8.716, 0.0, 1.09], [6.537, 7.684, 1.09], [8.716, 6.152, 1.09], [6.537, 1.532, 1.09], [4.358, 0.0, 1.09], [2.179, 7.684, 1.09], [4.358, 6.152, 1.09], [2.179, 1.532, 1.09], [8.716, 10.772, 3.269], [6.537, 9.228, 3.269], [8.716, 4.62, 3.269], [6.537, 3.076, 3.269], [4.358, 10.772, 3.269], [2.179, 9.228, 3.269], [4.358, 4.62, 3.269], [2.179, 3.076, 3.269], [8.716, 0.0, 5.448], [6.537, 7.684, 5.448], [8.716, 6.152, 5.448], [6.537, 1.532, 5.448], [4.358, 0.0, 5.448], [2.179, 7.684, 5.448], [4.358, 6.152, 5.448], [2.179, 1.532, 5.448], [6.544, 9.307, 7.555], [4.312, 4.569, 7.59], [8.706, 4.572, 7.591], [0.058, 10.748, 7.616], [6.506, 3.056, 7.624], [2.243, 9.22, 7.625], [4.357, 10.819, 7.645], [2.144, 3.0, 7.718], [6.58, 7.689, 9.664], [0.031, 6.156, 9.696], [4.474, 6.115, 9.735], [8.604, 12.293, 9.769], [6.504, 1.56, 9.805], [4.315, 0.066, 9.821], [2.253, 7.619, 9.806], [2.086, 1.543, 10.03], [4.707, 4.311, 11.661], [2.093, 9.336, 11.842], [6.375, 9.12, 11.852], [8.583, 10.803, 12.021], [0.193, 4.966, 12.027], [4.349, 10.862, 12.022], [2.311, 3.134, 12.3], [7.152, 2.538, 12.608], [2.836, 6.01, 13.39], [5.519, 7.627, 14.012], [5.764, 4.841, 14.137], [4.533, 1.893, 14.202], [1.473, 8.603, 14.438], [2.383, 11.594, 14.285], [0.217, 1.341, 14.797], [7.205, 9.986, 14.775], [1.426, 3.771, 14.788], [8.278, 6.223, 14.828], [3.887, 4.168, 15.649], [5.412, 12.204, 15.633], [6.901, 3.23, 16.756], [5.476, 6.77, 17.063], [3.01, 1.573, 17.082], [4.247, 10.202, 17.273], [0.699, 8.634, 17.327], [8.084, 12.138, 17.328], [1.847, 5.106, 17.36], [8.019, 5.957, 17.88], [6.838, 9.459, 17.898], [1.86, 11.246, 18.133], [4.402, 4.141, 18.115], [5.532, 0.69, 18.09], [0.572, 2.474, 18.181], [3.109, 7.681, 18.242], [4.906, 2.381, 19.627], [1.213, 0.686, 19.644], [6.171, 11.178, 19.521], [3.703, 5.923, 19.672], [-0.048, 4.247, 19.58], [2.462, 9.467, 19.687], [7.425, 7.693, 19.454], [2.438, 3.324, 20.375], [7.42, 1.562, 20.366], [3.704, 12.077, 20.392], [1.181, 6.83, 20.41], [6.2, 5.056, 20.343], [-0.061, 10.332, 20.389], [4.979, 8.564, 20.394], [4.929, 2.419, 22.63], [1.188, 0.652, 22.64], [6.204, 11.213, 22.646], [3.686, 5.942, 22.671], [-0.04, 4.2, 22.646], [2.441, 9.451, 22.682], [7.451, 7.701, 22.644], [2.429, 3.324, 23.434], [7.428, 1.573, 23.444], [3.702, 12.054, 23.393], [1.223, 6.833, 23.527], [6.177, 5.028, 23.41], [-0.045, 10.3, 23.483], [4.948, 8.618, 23.407]]}, "structure_relaxed_in_r2scan": {"lattice_angstrom": [[8.716, 0.0, 0.0], [0.0, 12.304, 0.0], [-2.355, 5.726, 40.638]], "species": ["Si", "Si", "Si", "Si", "Si", "Si", "Si", "Er", "Er", "Er", "Er", "Er", "Er", "Er", "Al", "Ga", "Er", "Er", "Er", "Er", "Sb", "Ga", "Sb", "Ga", "Sb", "Al", "Er", "Al", "Sb", "Er", "Er", "Sb", "Sb", "Al", "Sb", "Sb", "Sb", "Sb", "Ga", "Sb", "Ga", "Ga", "Ga", "Sb", "Al", "Sb", "Al", "Sb", "Al", "Sb", "Al", "Ga", "Sb", "Ga", "Sb", "Ga", "Sb", "Ga", "Sb", "Sb", "Al", "Sb", "Al", "Sb", "Al", "Sb", "Al", "Ga", "Sb", "Ga", "Sb", "Ga", "Sb", "Ga", "Sb", "Sb", "Al", "Sb", "Al", "Sb", "Al", "Sb", "Al", "Ga", "Sb", "Ga", "Sb", "Ga", "Sb", "Ga", "Sb", "Al", "Sb", "Sb", "Sb", "Al", "Al", "Sb", "Al", "Sb", "Ga", "Ga", "Ga", "Sb", "Ga", "Sb", "Sb", "Sb", "Al", "Al", "Sb", "Sb", "Sb", "Al", "Er", "Er", "Sb", "Al", "Sb", "Sb", "Er", "Sb", "Er", "Ga", "Er", "Ga", "Ga", "Er", "Er", "Er", "Er", "Er", "Er", "Er", "Si", "Si", "Si", "Si", "Si", "Si", "Si", "Si", "Si", "Si", "Si", "Si", "Si", "Si", "Er", "Er", "Er", "Er", "Er", "Er", "Er", "Er", "Er", "Er", "Er", "Er", "Er", "Er", "Si", "Si", "Si", "Si", "Si", "Si", "Si"], "cartesian_positions_angstrom": [[5.411, 8.089, -15.932], [7.937, 1.119, -15.947], [1.689, 6.38, -15.904], [0.494, 9.896, -15.8], [2.998, 2.875, -15.72], [6.706, 4.643, -15.762], [4.19, 11.609, -15.75], [1.68, 0.249, -15.12], [4.18, 5.516, -15.14], [6.658, 10.623, -15.081], [7.924, 7.277, -15.105], [0.453, 3.715, -15.041], [2.954, 8.955, -15.045], [5.533, 1.952, -15.034], [1.442, 6.056, -13.286], [7.359, 0.161, -13.11], [0.623, 10.283, -12.691], [4.229, 11.622, -12.755], [3.138, 3.31, -12.68], [6.738, 5.137, -12.526], [6.768, 8.346, -12.487], [3.985, 6.186, -12.35], [1.745, 0.816, -12.182], [2.557, 8.251, -12.158], [5.939, 2.098, -11.985], [6.744, 10.722, -11.201], [8.712, 7.666, -10.23], [2.349, 9.57, -10.022], [0.056, 4.564, -10.081], [8.469, 1.446, -10.205], [4.836, 7.874, -10.174], [3.965, 4.727, -9.897], [4.533, 10.971, -9.708], [6.3, 3.559, -9.646], [8.722, 10.69, -9.387], [2.16, 1.827, -7.855], [2.205, 7.784, -7.743], [6.625, 7.719, -7.735], [0.024, 5.991, -7.693], [6.452, 1.633, -7.669], [4.362, 6.159, -7.602], [4.211, 0.138, -7.535], [0.107, 0.223, -7.366], [8.716, 10.772, -5.448], [6.537, 9.228, -5.448], [8.716, 4.62, -5.448], [6.537, 3.076, -5.448], [4.358, 10.772, -5.448], [2.179, 9.228, -5.448], [4.358, 4.62, -5.448], [2.179, 3.076, -5.448], [8.716, 0.0, -3.269], [6.537, 7.684, -3.269], [8.716, 6.152, -3.269], [6.537, 1.532, -3.269], [4.358, 0.0, -3.269], [2.179, 7.684, -3.269], [4.358, 6.152, -3.269], [2.179, 1.532, -3.269], [8.716, 10.772, -1.09], [6.537, 9.228, -1.09], [8.716, 4.62, -1.09], [6.537, 3.076, -1.09], [4.358, 10.772, -1.09], [2.179, 9.228, -1.09], [4.358, 4.62, -1.09], [2.179, 3.076, -1.09], [8.716, 0.0, 1.09], [6.537, 7.684, 1.09], [8.716, 6.152, 1.09], [6.537, 1.532, 1.09], [4.358, 0.0, 1.09], [2.179, 7.684, 1.09], [4.358, 6.152, 1.09], [2.179, 1.532, 1.09], [8.716, 10.772, 3.269], [6.537, 9.228, 3.269], [8.716, 4.62, 3.269], [6.537, 3.076, 3.269], [4.358, 10.772, 3.269], [2.179, 9.228, 3.269], [4.358, 4.62, 3.269], [2.179, 3.076, 3.269], [8.716, 0.0, 5.448], [6.537, 7.684, 5.448], [8.716, 6.152, 5.448], [6.537, 1.532, 5.448], [4.358, 0.0, 5.448], [2.179, 7.684, 5.448], [4.358, 6.152, 5.448], [2.179, 1.532, 5.448], [6.529, 9.308, 7.582], [4.317, 4.584, 7.602], [8.684, 4.598, 7.609], [0.043, 10.768, 7.624], [6.506, 3.041, 7.669], [2.229, 9.241, 7.633], [4.35, 10.843, 7.662], [2.135, 3.029, 7.722], [6.522, 7.714, 9.7], [-0.022, 6.187, 9.731], [4.413, 6.14, 9.758], [8.623, 12.296, 9.804], [6.517, 1.553, 9.884], [4.306, 0.058, 9.885], [2.198, 7.651, 9.804], [2.1, 1.566, 10.034], [4.698, 4.337, 11.678], [2.013, 9.318, 11.886], [6.269, 9.145, 11.889], [8.516, 10.795, 12.054], [0.232, 4.975, 12.03], [4.225, 10.878, 12.112], [2.292, 3.133, 12.324], [7.156, 2.643, 12.656], [2.828, 5.925, 13.448], [5.509, 7.631, 14.071], [5.758, 4.847, 14.172], [4.554, 1.88, 14.204], [1.454, 8.483, 14.452], [2.328, 11.448, 14.565], [0.258, 1.308, 14.742], [7.22, 9.987, 14.79], [1.454, 3.734, 14.85], [8.264, 6.153, 14.852], [3.922, 4.105, 15.681], [5.383, 12.176, 15.645], [6.889, 3.237, 16.759], [5.503, 6.745, 17.064], [3.056, 1.576, 17.103], [4.312, 10.202, 17.304], [0.719, 8.675, 17.297], [8.102, 12.132, 17.291], [1.875, 5.103, 17.343], [8.044, 5.959, 17.868], [6.88, 9.453, 17.907], [1.893, 11.243, 17.996], [4.413, 4.166, 18.106], [5.566, 0.674, 18.062], [0.588, 2.468, 18.06], [3.125, 7.666, 18.141], [4.929, 2.388, 19.586], [1.227, 0.684, 19.548], [6.2, 11.182, 19.527], [3.716, 5.925, 19.65], [-0.024, 4.226, 19.524], [2.484, 9.472, 19.623], [7.456, 7.69, 19.472], [2.449, 3.313, 20.277], [7.452, 1.561, 20.254], [3.714, 12.078, 20.276], [1.215, 6.836, 20.308], [6.225, 5.044, 20.245], [-0.023, 10.337, 20.284], [4.984, 8.562, 20.281], [4.933, 2.421, 22.515], [1.214, 0.66, 22.516], [6.214, 11.213, 22.522], [3.711, 5.925, 22.556], [-0.022, 4.205, 22.534], [2.472, 9.463, 22.562], [7.461, 7.704, 22.52], [2.442, 3.307, 23.25], [7.438, 1.568, 23.242], [3.714, 12.072, 23.224], [1.237, 6.834, 23.312], [6.194, 5.031, 23.252], [-0.021, 10.299, 23.283], [4.971, 8.615, 23.235]]}}, {"contact_face": "(110)", "contact_strains_percent": [-0.6, -4.9], "area_angstrom2": 80.4, "formula": "Al18Er32Ga21Sb39Si24", "electron_barrier_eV": 0.2, "hole_barrier_eV": 0.65, "interface_energy_J_per_m2": 0.42, "rough_electron_barriers_at_the_semiconductors_upper_and_lower_faces_from_the_field_in_its_middle_eV": [0.11, 0.29], "k_mesh": [4, 4, 1], "largest_force_eV_per_angstrom": 0.042, "relaxation_settled": true, "thickest_mixed_layer_angstrom": 4.0, "contact_atoms": 56, "contact_atoms_over_3.6_angstrom_from_the_semiconductors": 36, "structure_from_the_learned_potential": {"lattice_angstrom": [[4.358, 6.152, 0.0], [-8.716, 6.152, 0.0], [-2.706, 5.218, 43.054]], "species": ["Si", "Si", "Si", "Si", "Si", "Si", "Si", "Si", "Er", "Er", "Er", "Er", "Er", "Er", "Er", "Er", "Ga", "Ga", "Sb", "Ga", "Sb", "Sb", "Sb", "Sb", "Al", "Al", "Al", "Sb", "Sb", "Ga", "Sb", "Ga", "Ga", "Sb", "Sb", "Al", "Sb", "Al", "Sb", "Al", "Ga", "Sb", "Ga", "Sb", "Ga", "Sb", "Sb", "Al", "Sb", "Al", "Sb", "Al", "Ga", "Sb", "Ga", "Sb", "Ga", "Sb", "Sb", "Al", "Sb", "Al", "Sb", "Al", "Ga", "Sb", "Ga", "Sb", "Ga", "Sb", "Sb", "Al", "Al", "Sb", "Al", "Sb", "Ga", "Sb", "Sb", "Ga", "Sb", "Ga", "Sb", "Al", "Al", "Sb", "Al", "Sb", "Er", "Sb", "Ga", "Er", "Ga", "Sb", "Er", "Sb", "Er", "Er", "Ga", "Er", "Er", "Er", "Si", "Si", "Si", "Si", "Si", "Si", "Si", "Si", "Er", "Er", "Er", "Er", "Er", "Er", "Er", "Er", "Si", "Si", "Si", "Si", "Si", "Si", "Si", "Si", "Er", "Er", "Er", "Er", "Er", "Er", "Er", "Er"], "cartesian_positions_angstrom": [[-4.084, 9.492, -16.679], [-6.235, 6.384, -16.668], [-1.986, 3.406, -16.498], [0.21, 6.468, -16.49], [0.253, 4.116, -16.001], [2.442, 7.217, -15.993], [-1.865, 10.201, -15.944], [-4.034, 7.158, -15.929], [-6.349, 8.729, -15.185], [-4.121, 11.876, -15.155], [0.2, 8.719, -14.652], [-1.924, 5.728, -14.629], [1.697, 5.418, -13.701], [-0.746, 2.557, -13.654], [-3.507, 9.085, -13.666], [-5.419, 5.751, -13.606], [-3.147, 4.263, -12.421], [-4.083, 12.019, -12.352], [-6.611, 8.311, -12.231], [-0.732, 5.126, -12.015], [-1.537, 7.663, -12.004], [1.419, 7.676, -11.734], [-4.392, 4.808, -9.981], [-4.331, 10.872, -9.9], [-2.138, 9.305, -9.866], [2.219, 3.154, -9.766], [-2.344, 3.099, -9.634], [-0.066, 4.485, -9.592], [-2.175, 7.75, -7.674], [-4.322, 6.186, -7.646], [-6.5, 7.698, -7.648], [-4.323, 12.314, -7.634], [-0.048, 6.184, -7.57], [2.156, 7.622, -7.559], [-4.358, 4.62, -5.448], [-2.179, 9.228, -5.448], [-4.358, 10.772, -5.448], [2.179, 3.076, -5.448], [0.0, 4.62, -5.448], [-2.179, 3.076, -5.448], [-4.358, 6.152, -3.269], [-2.179, 7.684, -3.269], [4.358, 6.152, -3.269], [-6.537, 7.684, -3.269], [0.0, 6.152, -3.269], [2.179, 7.684, -3.269], [-4.358, 4.62, -1.09], [-2.179, 9.228, -1.09], [-4.358, 10.772, -1.09], [2.179, 3.076, -1.09], [0.0, 4.62, -1.09], [-2.179, 3.076, -1.09], [-4.358, 6.152, 1.09], [-2.179, 7.684, 1.09], [4.358, 6.152, 1.09], [-6.537, 7.684, 1.09], [0.0, 6.152, 1.09], [2.179, 7.684, 1.09], [-4.358, 4.62, 3.269], [-2.179, 9.228, 3.269], [-4.358, 10.772, 3.269], [2.179, 3.076, 3.269], [0.0, 4.62, 3.269], [-2.179, 3.076, 3.269], [-4.358, 6.152, 5.448], [-2.179, 7.684, 5.448], [4.358, 6.152, 5.448], [-6.537, 7.684, 5.448], [0.0, 6.152, 5.448], [2.179, 7.684, 5.448], [-4.329, 10.714, 7.558], [2.176, 3.098, 7.582], [-2.21, 3.099, 7.583], [-0.013, 4.6, 7.623], [-2.136, 9.167, 7.687], [-4.363, 4.634, 7.691], [4.257, 6.186, 9.608], [-6.545, 7.599, 9.692], [2.11, 7.72, 9.771], [-0.006, 6.105, 9.806], [-2.167, 7.668, 9.953], [-4.34, 6.085, 9.97], [-4.269, 10.902, 11.788], [-6.104, 8.925, 11.917], [-2.354, 3.167, 11.919], [0.093, 4.478, 11.967], [-2.113, 9.354, 12.057], [-4.348, 4.825, 12.376], [0.13, 1.472, 12.954], [1.586, 7.698, 14.075], [-5.826, 7.029, 14.182], [2.544, 4.596, 14.262], [-0.429, 5.734, 14.256], [-3.477, 8.686, 14.326], [-3.302, 5.464, 15.632], [0.989, 2.406, 15.738], [-0.943, 8.284, 15.84], [-6.839, 5.528, 16.838], [3.156, 5.341, 16.983], [-1.928, 2.103, 17.005], [-4.656, 8.506, 17.078], [0.155, 5.157, 17.113], [-4.461, 3.896, 17.996], [-2.27, 6.899, 18.091], [-0.037, 0.723, 18.62], [2.107, 3.764, 18.682], [-2.184, 4.519, 18.675], [0.026, 7.646, 18.674], [-6.543, 7.563, 19.024], [-4.331, 10.66, 19.086], [-0.133, 3.066, 20.202], [-4.396, 6.095, 19.999], [2.072, 6.141, 20.168], [-2.197, 9.18, 19.992], [-7.746, 6.144, 21.298], [-3.399, 3.088, 21.089], [-5.563, 9.205, 21.297], [-1.212, 6.166, 21.075], [-5.606, 4.651, 22.348], [-1.302, 1.591, 22.427], [-3.422, 7.724, 22.349], [0.88, 4.676, 22.426], [-3.365, 5.375, 22.917], [0.956, 2.311, 23.018], [-1.187, 8.452, 22.919], [3.136, 5.381, 23.018], [-1.276, 3.886, 24.17], [-5.616, 6.963, 24.203], [0.904, 6.968, 24.18], [-3.437, 10.037, 24.198], [-0.217, 0.83, 25.284], [-4.608, 3.948, 25.222], [1.957, 3.914, 25.287], [-2.424, 7.012, 25.21]]}, "structure_relaxed_in_r2scan": {"lattice_angstrom": [[4.358, 6.152, 0.0], [-8.716, 6.152, 0.0], [-2.69, 5.146, 42.806]], "species": ["Si", "Si", "Si", "Si", "Si", "Si", "Si", "Si", "Er", "Er", "Er", "Er", "Er", "Er", "Er", "Er", "Ga", "Ga", "Sb", "Ga", "Sb", "Sb", "Sb", "Sb", "Al", "Al", "Al", "Sb", "Sb", "Ga", "Sb", "Ga", "Ga", "Sb", "Sb", "Al", "Sb", "Al", "Sb", "Al", "Ga", "Sb", "Ga", "Sb", "Ga", "Sb", "Sb", "Al", "Sb", "Al", "Sb", "Al", "Ga", "Sb", "Ga", "Sb", "Ga", "Sb", "Sb", "Al", "Sb", "Al", "Sb", "Al", "Ga", "Sb", "Ga", "Sb", "Ga", "Sb", "Sb", "Al", "Al", "Sb", "Al", "Sb", "Ga", "Sb", "Sb", "Ga", "Sb", "Ga", "Sb", "Al", "Al", "Sb", "Al", "Sb", "Er", "Sb", "Ga", "Er", "Ga", "Sb", "Er", "Sb", "Er", "Er", "Ga", "Er", "Er", "Er", "Si", "Si", "Si", "Si", "Si", "Si", "Si", "Si", "Er", "Er", "Er", "Er", "Er", "Er", "Er", "Er", "Si", "Si", "Si", "Si", "Si", "Si", "Si", "Si", "Er", "Er", "Er", "Er", "Er", "Er", "Er", "Er"], "cartesian_positions_angstrom": [[-4.094, 9.569, -16.621], [-6.249, 6.463, -16.584], [-2.017, 3.449, -16.383], [0.186, 6.524, -16.43], [0.257, 4.167, -15.893], [2.447, 7.235, -15.871], [-1.838, 10.253, -15.832], [-4.034, 7.22, -15.827], [-6.318, 8.823, -15.156], [-4.1, 11.903, -15.074], [0.174, 8.735, -14.564], [-1.921, 5.754, -14.605], [1.754, 5.445, -13.632], [-0.737, 2.567, -13.59], [-3.51, 9.182, -13.654], [-5.365, 5.806, -13.584], [-3.155, 4.274, -12.392], [-4.051, 12.005, -12.328], [-6.647, 8.264, -12.263], [-0.698, 5.166, -12.04], [-1.782, 7.577, -12.052], [1.418, 7.766, -11.744], [-4.407, 4.744, -9.941], [-4.294, 10.81, -9.915], [-2.118, 9.2, -9.872], [2.205, 3.141, -9.791], [-2.322, 3.089, -9.627], [-0.067, 4.5, -9.595], [-2.187, 7.714, -7.645], [-4.342, 6.165, -7.653], [-6.514, 7.69, -7.647], [-4.32, 12.286, -7.657], [-0.034, 6.185, -7.569], [2.176, 7.612, -7.554], [-4.358, 4.62, -5.448], [-2.179, 9.228, -5.448], [-4.358, 10.772, -5.448], [2.179, 3.076, -5.448], [0.0, 4.62, -5.448], [-2.179, 3.076, -5.448], [-4.358, 6.152, -3.269], [-2.179, 7.684, -3.269], [4.358, 6.152, -3.269], [-6.537, 7.684, -3.269], [0.0, 6.152, -3.269], [2.179, 7.684, -3.269], [-4.358, 4.62, -1.09], [-2.179, 9.228, -1.09], [-4.358, 10.772, -1.09], [2.179, 3.076, -1.09], [0.0, 4.62, -1.09], [-2.179, 3.076, -1.09], [-4.358, 6.152, 1.09], [-2.179, 7.684, 1.09], [4.358, 6.152, 1.09], [-6.537, 7.684, 1.09], [0.0, 6.152, 1.09], [2.179, 7.684, 1.09], [-4.358, 4.62, 3.269], [-2.179, 9.228, 3.269], [-4.358, 10.772, 3.269], [2.179, 3.076, 3.269], [0.0, 4.62, 3.269], [-2.179, 3.076, 3.269], [-4.358, 6.152, 5.448], [-2.179, 7.684, 5.448], [4.358, 6.152, 5.448], [-6.537, 7.684, 5.448], [0.0, 6.152, 5.448], [2.179, 7.684, 5.448], [-4.336, 10.737, 7.57], [2.17, 3.102, 7.603], [-2.206, 3.091, 7.608], [-0.017, 4.626, 7.64], [-2.141, 9.182, 7.699], [-4.358, 4.65, 7.68], [4.276, 6.199, 9.64], [-6.531, 7.624, 9.717], [2.122, 7.728, 9.799], [-0.01, 6.121, 9.849], [-2.17, 7.691, 9.967], [-4.334, 6.089, 9.96], [-4.317, 10.902, 11.811], [-6.142, 8.913, 11.985], [-2.304, 3.177, 11.965], [0.11, 4.484, 12.005], [-2.134, 9.394, 12.096], [-4.33, 4.838, 12.346], [0.108, 1.442, 12.953], [1.589, 7.706, 14.09], [-5.899, 7.018, 14.261], [2.49, 4.621, 14.277], [-0.386, 5.655, 14.363], [-3.43, 8.747, 14.409], [-3.31, 5.52, 15.661], [0.889, 2.466, 15.68], [-0.922, 8.223, 15.855], [-6.839, 5.518, 16.873], [3.17, 5.346, 16.951], [-1.947, 2.096, 17.003], [-4.675, 8.503, 17.067], [0.161, 5.154, 17.161], [-4.491, 3.898, 17.964], [-2.285, 6.896, 18.08], [-0.061, 0.734, 18.576], [2.099, 3.769, 18.651], [-2.192, 4.51, 18.674], [0.032, 7.641, 18.672], [-6.543, 7.556, 19.009], [-4.307, 10.634, 19.083], [-0.127, 3.06, 20.164], [-4.394, 6.08, 19.966], [2.081, 6.133, 20.12], [-2.195, 9.169, 19.952], [-7.735, 6.147, 21.254], [-3.398, 3.076, 21.05], [-5.567, 9.185, 21.263], [-1.214, 6.16, 21.017], [-5.612, 4.646, 22.257], [-1.306, 1.588, 22.325], [-3.429, 7.713, 22.262], [0.879, 4.681, 22.32], [-3.336, 5.344, 22.85], [0.972, 2.299, 22.966], [-1.178, 8.427, 22.846], [3.15, 5.366, 22.957], [-1.254, 3.877, 24.041], [-5.611, 6.948, 24.098], [0.909, 6.955, 24.053], [-3.432, 10.017, 24.092], [-0.212, 0.834, 25.168], [-4.59, 3.938, 25.091], [1.969, 3.901, 25.182], [-2.426, 6.984, 25.106]]}}], "notes_on_the_results": {"notes": ["at electron barriers under 0.15 eV the Fermi level is inside r²SCAN's own conduction band, whose electrons may hold the barrier up", "in all of its cells the two crystals have mixed, so the interface isn't abrupt: the barrier there is that of the mixed layer found, and not of the contact's own crystal and face, and the interface energy includes the heat of that reaction, as far as this thin cell and short search let it go", "the search could add or remove atoms at the chemical potentials given, as if from a reservoir, and the interface energy includes what that gained; had the two crystals been their only source, with pure elements left over or the alloy's proportions shifted, the same cells would give 1.03 J/m², or less if those elements reacted in turn"]}, "run_times": ["structure search with the learned potential PET-MAD, 3 runs (134 to 180 atoms): 889 to 1,181 s each on 16 vCPUs (AMD EPYC).", "r²SCAN relaxation in our DFT code (180 atoms): 139 s on 60 vCPUs (Intel Xeon).", "r²SCAN single point in our DFT code (180 atoms): 576 s on 60 vCPUs (Intel Xeon).", "r²SCAN relaxation in our DFT code, 2 runs (134 to 169 atoms): 305 to 354 s each on 16 vCPUs (AMD EPYC).", "r²SCAN single point in our DFT code (169 atoms): 151 s on 60 vCPUs (Intel Xeon).", "r²SCAN single point in our DFT code (134 atoms): 255 s on 16 vCPUs (AMD EPYC)."]}